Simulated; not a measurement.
{"formula": "FeNiPt2", "space_group": "P4/mmm", "property": "plasma frequency and Fermi velocity", "method": {"name": "r²SCAN", "program": "The DFT code and BoltzTraP2 26.3.1", "known_error": "In our tests on 28 metals, its plasma frequencies missed the measured ones by 13% in the median and were mostly too high, most of all in the magnets Fe and FeSn, at 1.7 and 2.6 times the measured."}, "notes": ["BoltzTraP2 interpolated the bands from 2197 irreducible k-points. The sums over the Fermi surface are at 300 K, without spin–orbit coupling. The plasma frequency is Drude's, unscreened. All electrons are taken to have one mean free path λ, which isn't calculated. Correlations that make electrons heavier are left out.", "These are the figures of the magnetic order that is given, and can change much with that order.", "The remaining notes are on the crystal's structure and ground state.", "r²SCAN can give a metal moments that are too large, or that the real one lacks, and can choose the wrong order."], "structure": {"cell": {"a": 3.855, "c": 3.641}, "sites": [["Fe", "1a", 0, 0, 0], ["Ni", "1c", 0.5, 0.5, 0], ["Pt", "2e", 0, 0.5, 0.5]], "relaxed_in": "r²SCAN", "starting_structure": "a calculated one from the Materials Project"}, "values": {"plasma_frequency_eV": 6.14, "rms_fermi_velocity_1e5_m_per_s": 6.06, "resistivity_times_mean_free_path_1e-16_ohm_m2": 9.82, "lowest_plasma_frequency_eV": 6.11, "highest_plasma_frequency_eV": 6.16, "resistivity_times_mean_free_path_along_best_axis_1e-16_ohm_m2": 9.76, "resistivity_times_mean_free_path_along_worst_axis_1e-16_ohm_m2": 9.94, "spin_polarisation_of_current_percent": 54}, "ground_state": {"method": "r²SCAN", "program": "dft", "energy_above_hull_meV_per_atom": 0, "magnetic_order": "ferromagnetic"}, "notes_on_the_results": {"notes": ["The plasma frequency is 6.16 eV in the ab plane and 6.11 along c, with a root mean square of 6.14.", "The resistivity times λ is 9.76 × 10⁻¹⁶ Ω m² in the ab plane and 9.94 along c, with a harmonic mean of 9.82.", "The mean plasma frequency is 5.40 eV for the majority spin and 2.93 eV for the minority spin, which add in squares. In these sums the two spins have 0.13 and 0.40 states per eV and atom, with root-mean-square velocities of 10.7 and 3.33 × 10⁵ m/s. With one relaxation time, the current's spin polarisation is 54%, in favour of the majority spin."]}, "run_times": {"this_property": ["r²SCAN single point with band energies (4 atoms, 3,744 k-points, bands at 135 k-points, spin-polarised): 60 s on 4 vCPUs (AMD EPYC).", "r²SCAN single point with band energies, 8 runs (4 atoms, 3,744 k-points, spin-polarised): from 20 s (bands at 320 k-points) to 56 s (bands at 733 k-points) on 16 vCPUs, summing to 4.2 min.", "BoltzTraP2, band interpolation and Boltzmann transport, 4 runs (4 atoms, 12 bands): from 21 s (135 irreducible k-points) to 58 s (2,197 irreducible k-points) on 4 vCPUs (AMD EPYC), summing to 2.1 min.", "Together these used 79 vCPU-minutes."]}}